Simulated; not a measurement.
{"formula": "Sc3NiAl3Sn2", "space_group": "P-62m", "property": "plasma frequency and Fermi velocity", "method": {"name": "r²SCAN", "program": "The DFT code and BoltzTraP2 26.3.1", "known_error": "In our tests on 28 metals, its plasma frequencies missed the measured ones by 13% in the median and were mostly too high, most of all in the magnets Fe and FeSn, at 1.7 and 2.6 times the measured."}, "notes": ["BoltzTraP2 interpolated the bands from 126 irreducible k-points. The sums over the Fermi surface are at 300 K, without spin–orbit coupling. The plasma frequency is Drude's, unscreened. All electrons are taken to have one mean free path λ, which isn't calculated. Correlations that make electrons heavier are left out."], "values": {"plasma_frequency_eV": 3.27, "rms_fermi_velocity_1e5_m_per_s": 3.56, "resistivity_times_mean_free_path_1e-16_ohm_m2": 19.4, "lowest_plasma_frequency_eV": 2.69, "highest_plasma_frequency_eV": 3.53, "resistivity_times_mean_free_path_along_best_axis_1e-16_ohm_m2": 16.8, "resistivity_times_mean_free_path_along_worst_axis_1e-16_ohm_m2": 28.1}, "structure": {"cell": {"a": 6.991, "c": 4.047}, "sites": [["Sc", "3f", 0.3825, 0, 0], ["Ni", "1a", 0, 0, 0], ["Al", "3g", 0.7783, 0, 0.5], ["Sn", "2d", "1/3", "2/3", 0.5]], "relaxed_in": "r²SCAN", "starting_structure": "a calculated one from the Alexandria database"}, "ground_state": {"method": "r²SCAN", "program": "dft", "energy_above_hull_meV_per_atom": 35, "magnetic_order": "none"}, "notes_on_the_results": {"notes": ["The plasma frequency is 3.53 eV in the ab plane and 2.69 along c, with a root mean square of 3.27. On their own k-mesh, these sums have 0.62 states per eV and atom at the Fermi level.", "The resistivity times λ is 16.8 × 10⁻¹⁶ Ω m² in the ab plane and 28.1 along c, with a harmonic mean of 19.4."]}, "run_times": {"this_property": ["r²SCAN single point with band energies (9 atoms, 360 k-points, bands at 56 k-points): 23 s on 4 vCPUs (AMD EPYC).", "r²SCAN single point with band energies, 2 runs (9 atoms, 360 k-points): 10 s (bands at 126 k-points) and 13 s (bands at 320 k-points) on 16 vCPUs (AMD EPYC).", "BoltzTraP2, band interpolation and Boltzmann transport, 2 runs (9 atoms, 4 bands): 3 s (126 irreducible k-points) and 4 s (56 irreducible k-points) on 4 vCPUs (AMD EPYC).", "Together these used 8.1 vCPU-minutes."]}}